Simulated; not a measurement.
{"formula": "BiInTe3", "space_group": "P2_1/m", "property": "Seebeck coefficient against doping and temperature", "of": {"carriers": "electrons"}, "method": {"name": "Boltzmann equation at a constant relaxation time, on r²SCAN's bands with spin–orbit coupling and without rVV10", "program": "The DFT code and BoltzTraP2 26.3.1", "known_error": "In our tests on six undoped semimetals at 300 K, it had the wrong sign in four, and missed the measured coefficients by 9 to 177 μV/K. In later tests with the DFT code on ScAs and WSi₂, whose bands overlap by over 1 eV, it had the right signs, and missed their small coefficients by up to 7 μV/K. In our tests on 18 doped crystals with gaps under 1 eV in r²SCAN, it missed 76 measured coefficients by 24 μV/K in the median, and nine in ten by under 100. Our checks add no k-points between the lines that a note describes, so a value can occasionally be off by several times what they show, above all where many bands cross near an edge, as in a supercell."}, "notes": ["The undoped values hang on the gap, and the coefficient above all on the assumption that electrons and holes have the same relaxation time.", "Each mass is that of one parabolic band with as many electrons and the same conductivity or Seebeck coefficient. Those are of the electrons alone, and count the undoped crystal's own among them.", "While one sign of carrier conducts, the coefficient depends on how the relaxation time changes with energy, and not on its length. The second set of values has scattering in proportion to the density of states, which in doped crystals missed measurements by more, nearly always falling short, and sometimes had the wrong sign.", "The highest power factor is sought among the dopings of 10¹⁷ to 10²¹ per cm³ that give the coefficient the carriers' own sign, and leave the Fermi level within 0.5 eV of the gap.", "Doping only moves the Fermi level in the static crystal's bands, which is crude at 10²¹ per cm³. Phonon drag and polarons are left out, and whether the crystal can be so doped or so heated isn't calculated.", "The remaining notes are on the crystal's structure and ground state.", "The ground state's two gaps alone don't show whether spin–orbit coupling has inverted the bands.", "Without spin–orbit coupling, the gap in r²SCAN+rVV10 of a compound of Pb, Bi or Po can be far wider than the real one, as it is in PbTe and Bi₂Te₃.", "With spin–orbit coupling a gap in r²SCAN+rVV10 is usually too narrow, unless the bands are inverted, so it needn't be nearer the real one than the gap without."], "caution": "Some of these results are doubtful; see the notes after them.", "structure": {"cell": {"a": 8.136, "b": 4.28, "c": 11.215, "beta": 89.6}, "sites": [["Bi", "2e", 0.2075, 0.25, 0.4351], ["In", "2e", 0.4416, 0.25, 0.8756], ["Te", "2e", 0.0151, 0.25, 0.6734], ["Te", "2e", 0.5078, 0.25, 0.6381], ["Te", "2e", 0.7371, 0.25, 0.0193]], "relaxed_in": "r²SCAN+rVV10", "starting_structure": "a calculated one from the Alexandria database"}, "values": {"net_doping_per_cm3": [1e+18, 1e+19, 1e+20, 1e+21], "seebeck_coefficient_microvolt_per_K": {"300 K": [-164, -197, -62, null], "600 K": [-76, -111, -105, null], "900 K": [-55, -67, -110, null]}, "seebeck_coefficient_with_scattering_by_density_of_states_microvolt_per_K": {"300 K": [-243, -157, -40, null], "600 K": [-157, -152, -73, null], "900 K": [-124, -123, -88, null]}, "seebeck_coefficient_by_axis_microvolt_per_K": {"best conducting": {"300 K": [-307, -203, -62, null], "600 K": [-211, -203, -108, null], "900 K": [-145, -148, -128, null]}, "second": {"300 K": [95, -178, -68, null], "600 K": [114, 55, -103, null], "900 K": [80, 63, -66, null]}, "third": {"300 K": [-204, -186, -8, null], "600 K": [-118, -125, -51, null], "900 K": [-95, -98, -100, null]}}, "conductivity_over_relaxation_time_1e18_per_ohm_m_s": {"300 K": [0.25, 0.92, 7.3, null], "600 K": [1.8, 2.1, 6.8, null], "900 K": [4.2, 4.3, 7.0, null]}, "conductivity_over_relaxation_time_by_axis_1e18_per_ohm_m_s": {"best conducting": {"300 K": [0.47, 2.0, 16, null], "600 K": [3.1, 3.8, 15, null], "900 K": [7.2, 7.7, 15, null]}, "second": {"300 K": [0.26, 0.63, 5.1, null], "600 K": [2.2, 2.2, 5.0, null], "900 K": [4.9, 4.9, 5.8, null]}, "third": {"300 K": [0.035, 0.13, 0.63, null], "600 K": [0.18, 0.21, 0.52, null], "900 K": [0.31, 0.32, 0.49, null]}}, "undoped_seebeck_coefficient_microvolt_per_K": {"300 K": -97, "600 K": -72, "900 K": -53}, "undoped_seebeck_coefficient_with_scattering_by_density_of_states_microvolt_per_K": {"300 K": -241, "600 K": -157, "900 K": -124}, "undoped_seebeck_coefficient_by_axis_microvolt_per_K": {"best conducting": {"300 K": -316, "600 K": -211, "900 K": -145}, "second": {"300 K": 197, "600 K": 120, "900 K": 82}, "third": {"300 K": -161, "600 K": -117, "900 K": -94}}, "undoped_conductivity_over_relaxation_time_1e18_per_ohm_m_s": {"300 K": 0.22, "600 K": 1.8, "900 K": 4.1}, "undoped_conductivity_over_relaxation_time_by_axis_1e18_per_ohm_m_s": {"best conducting": {"300 K": 0.36, "600 K": 3.0, "900 K": 7.2}, "second": {"300 K": 0.27, "600 K": 2.2, "900 K": 5.0}, "third": {"300 K": 0.029, "600 K": 0.18, "900 K": 0.3}}, "undoped_carriers_of_each_sign_per_cm3": {"300 K": 1.7e+18, "600 K": 1.7e+19, "900 K": 4.7e+19}, "fermi_level_above_the_conduction_band_bottom_eV": {"300 K": [-0.03, 0.01, 0.14, null], "600 K": [-0.01, 0.01, 0.13, null], "900 K": [0.02, 0.02, 0.11, null]}, "conductivity_mass_in_electron_masses": {"300 K": [0.31, 0.31, 0.39, null], "600 K": [0.37, 0.37, 0.42, null], "900 K": [0.44, 0.44, 0.48, null]}, "seebeck_mass_in_electron_masses": {"300 K": [0.47, 0.47, 0.46, null], "600 K": [0.46, 0.46, 0.43, null], "900 K": [0.44, 0.44, 0.43, null]}, "highest_power_factor_over_relaxation_time_1e10_W_per_m_K2_s": {"300 K": 4.1, "600 K": 7.7, "900 K": 9.5}, "doping_at_that_power_factor_per_cm3": {"300 K": 3e+19, "600 K": 7e+19, "900 K": 2e+20}, "seebeck_coefficient_at_that_power_factor_microvolt_per_K": {"300 K": -138, "600 K": -121, "900 K": -100}, "gap_of_these_bands_eV": 0.12}, "ground_state": {"method": "r²SCAN+rVV10", "program": "dft", "energy_above_hull_meV_per_atom": 109, "magnetic_order": "none"}, "notes_on_the_results": {"notes": ["The undoped crystal's own electrons and holes change the coefficient by 10 μV/K or more up to 10¹⁸ per cm³ at 300 K, up to 10¹⁹ at 600 K and up to 10²⁰ at 900 K, and the second set's often at heavier doping and lower temperature too. Those values hang on the gap, and on giving electrons and holes the same relaxation time. r²SCAN usually makes a gap too narrow. HSE06 gives these bands a gap of 0.24 eV.", "The bands have a gap of 0.12 eV, against a gap of 0.48 eV without spin–orbit coupling. A narrow gap or an overlap can change much with the method, and these results with it.", "Within 0.3 eV of their bottom, the conduction bands have minima at Γ (one valley).", "The sums count the calculated bands' states within 1.2 eV of the band edges, with BoltzTraP2's limit on the Fermi function's argument (fd._FD_XMAX) set to 60. For the second set, our script finds the mean squared velocity at each energy in bins of 0.005 meV, on up to eight randomly shifted k-meshes.", "BoltzTraP2 interpolated the bands from 837 k-points that symmetry leaves distinct, and misses further points near the edges by about 1 meV. The crystal's lattice planes lie up to 11.2 Å apart, so each k-point near a band edge was put on a line of 12 across the zone, at right angles to those planes. As a check, the sums were repeated with lines of half as many, and with a Fourier series that is smoother from one line to the next, and on a coarser mesh of the interpolated bands, each time with other random shifts. That changes the given tables of Seebeck coefficients and conductivities by 1% or less, with a coefficient's size taken as at least 86 μV/K and at most 500.", "A null Seebeck coefficient at one doping is where the Fermi level would lie over 0.5 eV beyond the gap, which wasn't calculated.", "The values without an axis are for grains of all orientations side by side. In so low a symmetry the axes are the conductivity's principal ones, which are found anew at each doping and temperature. It can conduct under 5% as well along the third as it does at best, so the coefficient there is of little use, and a few carriers of the other sign can set it.", "The remaining notes are on the crystal's structure and ground state.", "Started from a learned potential's guess instead, DFT relaxes the crystal into another form, with space group P2_1/m and 39.40 Å³ per atom, which is 39 meV per atom lower.", "Another structure of this formula, one built by analogy in space group P2_1/m too but with its atoms arranged differently, lies 77 meV per atom below the crystal."]}, "run_times": {"this_property": ["r²SCAN single point, 2 runs (10 atoms): 11 s (24 k-points) and 30 s (120 k-points) on 4 vCPUs.", "r²SCAN single point with band energies, 3 runs (10 atoms, 60 k-points): from 8 s (bands at 20 k-points) to 39 s (bands at 125 k-points) on 4 vCPUs, summing to 55 s.", "r²SCAN+SOC single point with band energies, 5 runs (10 atoms, 48 k-points): from 22 s (bands at 39 k-points) to 53 s (bands at 130 k-points) on 16 vCPUs (AMD EPYC), summing to 3.6 min.", "r²SCAN+SOC single point with band energies, 2 runs (10 atoms, 48 k-points): 2.8 min (bands at 176 k-points) and 3.2 min (bands at 177 k-points) on 16 vCPUs (Intel Xeon).", "BoltzTraP2, band interpolation and Boltzmann transport, 4 runs (10 atoms, 8 bands): from 13 s to 31 s (both of those: 837 irreducible k-points) on 4 vCPUs (Intel Xeon), summing to 91 s.", "BoltzTraP2, band interpolation and search for valleys (10 atoms, 8 bands, 490 irreducible k-points): 10 s on 4 vCPUs (Intel Xeon).", "Together these used 2.8 vCPU-hours."]}}